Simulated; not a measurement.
{"formula": "SrFe2As2", "space_group": "I4/mmm", "property": "the optical frequencies, with the atoms that move in each", "method": {"name": "lattice dynamics at Γ, starting from the crystal as relaxed in r²SCAN+rVV10", "program": "our DFT code", "run_in": "r²SCAN+rVV10", "as_run": ["Our DFT code calculated the vibrations at Γ from displacements in r²SCAN+rVV10, for the relaxed crystal, in its magnetic order and averaged over that order's domains."], "in_general": "The harmonic frequencies at the zone centre of the primitive cell are calculated in the ground state's own method and magnetic order, for a metal or an insulator. They leave out the longitudinal shift, anharmonicity and the rest of the zone, so they can't show that a crystal is stable. Against 15 or more crystals' measurements, r²SCAN's and HSE06's highest frequency was typically 2 or 3% off, more if soft. Our DFT code gives the force constants, or VASP the forces on displaced atoms, from which our own scripts take them. The scripts impose the crystal's symmetry and the acoustic sum rule, and find the modes."}, "notes": ["Our DFT code calculated the vibrations at Γ from displacements in r²SCAN+rVV10, for the relaxed crystal, in its magnetic order and averaged over that order's domains."], "structure": {"cell": {"a": 3.954, "c": 12.564}, "sites": [["Sr", "2a", 0, 0, 0], ["Fe", "4d", 0, 0.5, 0.25], ["As", "4e", 0, 0, 0.3618]], "relaxed_in": "r²SCAN+rVV10", "starting_structure": "a measured one from the Crystallography Open Database"}, "values": {"lowest_optical_vibration_at_Γ_in_cm⁻¹": 102, "highest_vibration_at_Γ_without_the_longitudinal_shift_in_cm⁻¹": 262}, "notes_on_the_results": {"notes": ["Optical vibrations at Γ in cm⁻¹, each with the element that has the largest share of its kinetic energy: 102 (×2, 74% Sr), 108 (75% Sr), 112 (×2, 68% As), 195 (100% As), 207 (100% Fe), 240 (×2, 53% Fe), 256 (61% Fe), 262 (×2, 68% Fe).", "Each element's frequency in cm⁻¹, if one of its atoms moved in every primitive cell, all in step, with the other atoms held, as a root mean square over sites and directions: Sr 91, Fe 204 and As 174. That leaves out the forces between an atom and its own copies, the nearest 4.0 Å away, so an atom that moved alone could be far faster. The root mean square of all the frequencies at Γ, with the three acoustic ones as zero, is 175 cm⁻¹."]}, "run_times": {"this_calculation": ["Our DFT code, r²SCAN+rVV10 finite-difference Γ-point phonons with their ground state (10 atoms, 504 k-points, spin-polarised): 18 min on 16 vCPUs (Intel Xeon)."]}}